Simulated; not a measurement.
{"formula": "RbBeSnCl5", "space_group": "C2/c", "property": "spin–orbit splittings at the band edges", "method": {"name": "r²SCAN with spin–orbit coupling", "program": "dft", "known_error": "In our tests on 11 semiconductors with no atom heavier than tellurium, r²SCAN's split-off energies were typically 5% under the measured ones (in Carrier and Wei, arXiv:cond-mat/0403409), while its gaps are usually too narrow, and its spin splittings have had only one test against measurement (Sakano et al., arXiv:1205.3005)."}, "notes": ["The bands, and so the gap, were made self-consistent with spin–orbit coupling, with no atom moved.", "The crystal has an inversion, which with time reversal keeps every level twofold, so no band's spins are split.", "Coordinates of k are in the reciprocal axes of the conventional cell.", "The remaining notes are on the crystal's structure and ground state.", "The gap of a halide in r²SCAN+rVV10 is typically 25 to 35% too narrow, by our tests."], "values": {"r²SCAN_gap_without_the_coupling_eV": 3.02, "r²SCAN_gap_with_the_coupling_eV": 2.96, "valence_top_at": "zone-boundary point k = (0, 1, 0)", "conduction_bottom_at": "Γ", "valence_spin_splitting_meV": 0, "valence_spin_splitting_coefficient_α_eV_Å": 0, "conduction_spin_splitting_meV": 0, "conduction_spin_splitting_coefficient_α_eV_Å": 0}, "structure": {"cell": {"a": 8.85, "b": 12.005, "c": 9.508, "beta": 115.33}, "sites": [["Rb", "4e", 0, 0.362, 0.25], ["Be", "4e", 0, 0.6905, 0.25], ["Sn", "4a", 0, 0, 0], ["Cl", "4e", 0, 0.1037, 0.25], ["Cl", "8f", 0.1162, 0.2151, 0.6479], ["Cl", "8f", 0.1667, 0.4082, 0.9243]], "relaxed_in": "r²SCAN+rVV10", "starting_structure": "a calculated one from the Alexandria database"}, "ground_state": {"method": "r²SCAN+rVV10", "program": "dft", "energy_above_hull_meV_per_atom": 75, "magnetic_order": "none"}, "notes_on_the_results": {"notes": ["Without the coupling, neither edge is a threefold level that lies clear of the other bands, so no split-off energy is given."]}, "run_times": {"this_property": ["r²SCAN single point (16 atoms, 3×3×3 k-mesh): 6 s on 4 vCPUs (AMD EPYC).", "r²SCAN single point (16 atoms, 100 k-points): 9 s on 16 vCPUs (Intel Xeon).", "r²SCAN single point with band energies, 2 runs (16 atoms, 3×3×3 k-mesh): 9 s (bands at 33 k-points) and 13 s (bands at 73 k-points) on 16 vCPUs (Intel Xeon).", "r²SCAN+SOC single point with band energies (16 atoms, 3×3×3 k-mesh, with a search for the band edges over many further k-points): 13 s on 16 vCPUs (Intel Xeon).", "Together these used 12 vCPU-minutes."]}}